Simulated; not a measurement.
{"formula": "AlPS4", "space_group": "P-42c", "property": "core-level shift in X-ray photoemission", "of": {"line": "Al 2p", "reference": "aluminium, in space group 225"}, "method": {"name": "r²SCAN without spin–orbit coupling, with a core electron taken out of one atom in a supercell of 48 atoms, and the valence electrons relaxed (ΔSCF). Our own script subtracts the reference crystal's result", "program": "VASP 6.6.1, with our DFT code and pydefect 0.10.1 for a charged supercell's images", "known_error": "In our tests on 31 lines of mostly covalent crystals with a gap and no oxygen or halogen, it missed the measured shifts by 0.3 eV on average, usually too high, and by about 0.9 in diamond, AlN and ZnS, while in ionic oxides most shifts were about 1 eV too high."}, "notes": ["The hole leaves the supercell charged. The screening part includes a correction of +0.48 eV for its periodic images, with the electrons' permittivity of 4.0 to 4.2 that our DFT code gives in r²SCAN.", "Counted from the valence band's top, as the known error's measurements of such crystals are too, a shift tells as much of that top as of the atom's charge. Counted from the Fermi level, as most spectra are, the line would lie higher by up to that top's real distance from the conduction band. The top is r²SCAN's, whose error differs between kinds of state, so a small shift between two crystals with unlike tops may be the functional's.", "A positive shift is a higher binding energy than the reference's. The initial-state part is from the level's depth in the ground state, and the screening part is positive where the hole is screened less well than in the reference. Satellites, vibrations and surfaces are left out.", "The level's depth is from the crystal's own cell, and the screening part from two runs of the supercell with the same settings, with the hole and without. There the hole's atom is a species of its own, and the others may have softer PAW files.", "The reference was calculated at its measured structure.", "The remaining notes are on the crystal's structure and ground state.", "The gap in r²SCAN+rVV10 is typically 20 to 30% too narrow, by our tests."], "structure": {"cell": {"a": 5.678, "c": 8.968}, "sites": [["Al", "2a", 0, 0, 0.25], ["P", "2b", 0.5, 0, 0.25], ["S", "8n", 0.2042, 0.2764, 0.6235]], "relaxed_in": "r²SCAN+rVV10", "starting_structure": "a calculated one from the Materials Project"}, "values": {"binding_energy_from_the_valence_band_top_eV": 73.18, "binding_energy_shift_eV": 0.48, "initial_state_part_eV": -0.93, "screening_part_eV": 1.42, "counted_from": "the valence band's top", "reference_counted_from": "the Fermi level"}, "ground_state": {"method": "r²SCAN+rVV10", "program": "our DFT code", "energy_above_hull_meV_per_atom": 0, "magnetic_order": "none"}, "run_times": {"this_property": ["Our DFT code, r²SCAN DFPT permittivity and Born charges with their ground state (12 atoms, 36 k-points, 144-point k-mesh for the field's response in a reduced basis): 56 s on 16 vCPUs (AMD EPYC).", "pydefect, image-charge correction: 1 s on 4 vCPUs (AMD EPYC).", "Its runs, timed or not, include those on its reference."]}}